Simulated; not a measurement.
{"series": "Core levels after adsorption of tBuOH on hydroxylated SiO₂", "what_changes": "its form and face", "about": "These values are gathered from the members' own records, and the series may have further members that aren't given here. A pair of members is compared in the methods that have both. The methods disagree on it if two put it in opposite orders, each by more than any stated margin, and it's otherwise too close to tell if one is within that margin. Signs are counted likewise. A percentage is null where the mean size is within the margin. Agreement between methods doesn't show that they're right.", "quantities": [{"quantity": "O 1s binding energy from the clean face's vacuum level, in eV", "methods_and_checks": ["Plane-wave PAW DFT in VASP 6.6.1, as the difference of total energies with and without a core hole, corrected on a surface for the hole's periodic images. Each functional takes the same structure, which r²SCAN+rVV10 in our DFT code relaxed, mostly from a learned potential's proposal. Each element's binding energies are tied to one measured line, so the functionals' agreement on their size shows little, and it's their changes between members that test them. The runs have a frozen core, and on our test molecules r²SCAN's 2p shifts of Al, Si, P and S were on average 6 to 7% larger than all-electron PySCF's, by up to 0.6 eV, and some metals' were off by as large a share or more. A small shift whose initial- and final-state parts nearly cancel can be off by a larger one. A member with unlike atoms of an element gives the sort that its note names. Unless the quantity names an element, that atom can be of another element from one member to the next, as the one that binds comes first. Outside metals each face has its own zero, its vacuum level, so a change of binding energy between faces includes that of their potentials, and spectra wouldn't show it as it stands. Members can differ in their site and coverage, and their own records have the known errors."], "members": [{"member": "α-cristobalite SiO₂(101) with 4.9 single silanols per nm²", "note": "1s of O in tBuOH (which has no bond to the surface), bonded to H and C; its sort is unchecked against measurements", "r²SCAN": 538.44, "HSE06": 538.44, "PBEsol": 538.5}, {"member": "amorphous SiO₂ with 4.1 OH per nm²", "note": "1s of O in tBuOH (which has no bond to the surface), bonded to H and C; its sort is unchecked against measurements", "r²SCAN": 538.72, "HSE06": 538.71, "PBEsol": 538.74}], "agreement": {"margin": 0.1, "all methods": {"on_each_member's_sign": {"agree": 2, "disagree": 0}, "on_each_pair's_order": {"agree": 1, "disagree": 0}}, "HSE06 against r²SCAN": {"on_each_member's_sign": {"agree": 2, "disagree": 0}, "on_each_pair's_order": {"agree": 1, "disagree": 0}, "mean_difference": -0.005, "mean_absolute_difference_as_percent_of_the_mean_size": 0.0, "mean_absolute_difference_in_changes_between_members_as_percent_of_their_mean_size": 3.6}, "PBEsol against r²SCAN": {"on_each_member's_sign": {"agree": 2, "disagree": 0}, "on_each_pair's_order": {"agree": 1, "disagree": 0}, "mean_difference": 0.04, "mean_absolute_difference_as_percent_of_the_mean_size": 0.0, "mean_absolute_difference_in_changes_between_members_as_percent_of_their_mean_size": 14.3}}}, {"quantity": "shift from free tBuOH's O bonded to H and C, in eV", "methods_and_checks": ["Plane-wave PAW DFT in VASP 6.6.1, as the difference of total energies with and without a core hole, corrected on a surface for the hole's periodic images. Each functional takes the same structure, which r²SCAN+rVV10 in our DFT code relaxed, mostly from a learned potential's proposal. Each element's binding energies are tied to one measured line, so the functionals' agreement on their size shows little, and it's their changes between members that test them. The runs have a frozen core, and on our test molecules r²SCAN's 2p shifts of Al, Si, P and S were on average 6 to 7% larger than all-electron PySCF's, by up to 0.6 eV, and some metals' were off by as large a share or more. A small shift whose initial- and final-state parts nearly cancel can be off by a larger one. A member with unlike atoms of an element gives the sort that its note names. Unless the quantity names an element, that atom can be of another element from one member to the next, as the one that binds comes first. Outside metals each face has its own zero, its vacuum level, so a change of binding energy between faces includes that of their potentials, and spectra wouldn't show it as it stands. Members can differ in their site and coverage, and their own records have the known errors."], "members": [{"member": "α-cristobalite SiO₂(101) with 4.9 single silanols per nm²", "note": "1s of O in tBuOH (which has no bond to the surface), bonded to H and C; counted from free tBuOH's O bonded to H and C; its sort is unchecked against measurements", "r²SCAN": 0.16, "HSE06": 0.17, "PBEsol": 0.16}, {"member": "amorphous SiO₂ with 4.1 OH per nm²", "note": "1s of O in tBuOH (which has no bond to the surface), bonded to H and C; counted from free tBuOH's O bonded to H and C; its sort is unchecked against measurements", "r²SCAN": 0.44, "HSE06": 0.44, "PBEsol": 0.4}], "agreement": {"margin": 0.1, "all methods": {"on_each_member's_sign": {"agree": 2, "disagree": 0}, "on_each_pair's_order": {"agree": 1, "disagree": 0}}, "HSE06 against r²SCAN": {"on_each_member's_sign": {"agree": 2, "disagree": 0}, "on_each_pair's_order": {"agree": 1, "disagree": 0}, "mean_difference": 0.005, "mean_absolute_difference_as_percent_of_the_mean_size": 1.7, "mean_absolute_difference_in_changes_between_members_as_percent_of_their_mean_size": 3.6}, "PBEsol against r²SCAN": {"on_each_member's_sign": {"agree": 2, "disagree": 0}, "on_each_pair's_order": {"agree": 1, "disagree": 0}, "mean_difference": -0.02, "mean_absolute_difference_as_percent_of_the_mean_size": 6.7, "mean_absolute_difference_in_changes_between_members_as_percent_of_their_mean_size": 14.3}}}, {"quantity": "C 1s binding energy from the clean face's vacuum level, in eV", "methods_and_checks": ["Plane-wave PAW DFT in VASP 6.6.1, as the difference of total energies with and without a core hole, corrected on a surface for the hole's periodic images. Each functional takes the same structure, which r²SCAN+rVV10 in our DFT code relaxed, mostly from a learned potential's proposal. Each element's binding energies are tied to one measured line, so the functionals' agreement on their size shows little, and it's their changes between members that test them. The runs have a frozen core, and on our test molecules r²SCAN's 2p shifts of Al, Si, P and S were on average 6 to 7% larger than all-electron PySCF's, by up to 0.6 eV, and some metals' were off by as large a share or more. A small shift whose initial- and final-state parts nearly cancel can be off by a larger one. A member with unlike atoms of an element gives the sort that its note names. Unless the quantity names an element, that atom can be of another element from one member to the next, as the one that binds comes first. Outside metals each face has its own zero, its vacuum level, so a change of binding energy between faces includes that of their potentials, and spectra wouldn't show it as it stands. Members can differ in their site and coverage, and their own records have the known errors."], "members": [{"member": "α-cristobalite SiO₂(101) with 4.9 single silanols per nm²", "note": "1s of C in tBuOH (which has no bond to the surface), bonded to O and 3 C; its sort is unchecked against measurements", "r²SCAN": 292.47, "HSE06": 292.56, "PBEsol": 292.54}, {"member": "amorphous SiO₂ with 4.1 OH per nm²", "note": "1s of C in tBuOH (which has no bond to the surface), bonded to O and 3 C; its sort is unchecked against measurements", "r²SCAN": 292.33, "HSE06": 292.41, "PBEsol": 292.37}], "agreement": {"margin": 0.1, "all methods": {"on_each_member's_sign": {"agree": 2, "disagree": 0}, "on_each_pair's_order": {"agree": 1, "disagree": 0}}, "HSE06 against r²SCAN": {"on_each_member's_sign": {"agree": 2, "disagree": 0}, "on_each_pair's_order": {"agree": 1, "disagree": 0}, "mean_difference": 0.085, "mean_absolute_difference_as_percent_of_the_mean_size": 0.0, "mean_absolute_difference_in_changes_between_members_as_percent_of_their_mean_size": 7.1}, "PBEsol against r²SCAN": {"on_each_member's_sign": {"agree": 2, "disagree": 0}, "on_each_pair's_order": {"agree": 1, "disagree": 0}, "mean_difference": 0.055, "mean_absolute_difference_as_percent_of_the_mean_size": 0.0, "mean_absolute_difference_in_changes_between_members_as_percent_of_their_mean_size": 21.4}}}, {"quantity": "shift from free tBuOH's C bonded to O and 3 C, in eV", "methods_and_checks": ["Plane-wave PAW DFT in VASP 6.6.1, as the difference of total energies with and without a core hole, corrected on a surface for the hole's periodic images. Each functional takes the same structure, which r²SCAN+rVV10 in our DFT code relaxed, mostly from a learned potential's proposal. Each element's binding energies are tied to one measured line, so the functionals' agreement on their size shows little, and it's their changes between members that test them. The runs have a frozen core, and on our test molecules r²SCAN's 2p shifts of Al, Si, P and S were on average 6 to 7% larger than all-electron PySCF's, by up to 0.6 eV, and some metals' were off by as large a share or more. A small shift whose initial- and final-state parts nearly cancel can be off by a larger one. A member with unlike atoms of an element gives the sort that its note names. Unless the quantity names an element, that atom can be of another element from one member to the next, as the one that binds comes first. Outside metals each face has its own zero, its vacuum level, so a change of binding energy between faces includes that of their potentials, and spectra wouldn't show it as it stands. Members can differ in their site and coverage, and their own records have the known errors."], "members": [{"member": "α-cristobalite SiO₂(101) with 4.9 single silanols per nm²", "note": "1s of C in tBuOH (which has no bond to the surface), bonded to O and 3 C; counted from free tBuOH's C bonded to O and 3 C; its sort is unchecked against measurements", "r²SCAN": 0.27, "HSE06": 0.28, "PBEsol": 0.23}, {"member": "amorphous SiO₂ with 4.1 OH per nm²", "note": "1s of C in tBuOH (which has no bond to the surface), bonded to O and 3 C; counted from free tBuOH's C bonded to O and 3 C; its sort is unchecked against measurements", "r²SCAN": 0.12, "HSE06": 0.13, "PBEsol": 0.06}], "agreement": {"margin": 0.1, "all methods": {"on_each_member's_sign": {"agree": 1, "disagree": 0, "too_close_to_tell": 1}, "on_each_pair's_order": {"agree": 1, "disagree": 0}}, "HSE06 against r²SCAN": {"on_each_member's_sign": {"agree": 2, "disagree": 0}, "on_each_pair's_order": {"agree": 1, "disagree": 0}, "mean_difference": 0.01, "mean_absolute_difference_as_percent_of_the_mean_size": 5.1, "mean_absolute_difference_in_changes_between_members_as_percent_of_their_mean_size": 0.0}, "PBEsol against r²SCAN": {"on_each_member's_sign": {"agree": 1, "disagree": 0, "too_close_to_tell": 1}, "on_each_pair's_order": {"agree": 1, "disagree": 0}, "mean_difference": -0.05, "mean_absolute_difference_as_percent_of_the_mean_size": 25.6, "mean_absolute_difference_in_changes_between_members_as_percent_of_their_mean_size": 13.3}}}, {"quantity": "shift from free tBuOH's C bonded to 3 H and C, in eV", "methods_and_checks": ["Plane-wave PAW DFT in VASP 6.6.1, as the difference of total energies with and without a core hole, corrected on a surface for the hole's periodic images. Each functional takes the same structure, which r²SCAN+rVV10 in our DFT code relaxed, mostly from a learned potential's proposal. Each element's binding energies are tied to one measured line, so the functionals' agreement on their size shows little, and it's their changes between members that test them. The runs have a frozen core, and on our test molecules r²SCAN's 2p shifts of Al, Si, P and S were on average 6 to 7% larger than all-electron PySCF's, by up to 0.6 eV, and some metals' were off by as large a share or more. A small shift whose initial- and final-state parts nearly cancel can be off by a larger one. A member with unlike atoms of an element gives the sort that its note names. Unless the quantity names an element, that atom can be of another element from one member to the next, as the one that binds comes first. Outside metals each face has its own zero, its vacuum level, so a change of binding energy between faces includes that of their potentials, and spectra wouldn't show it as it stands. Members can differ in their site and coverage, and their own records have the known errors."], "members": [{"member": "α-cristobalite SiO₂(101) with 4.9 single silanols per nm²", "note": "1s of C in tBuOH (which has no bond to the surface), bonded to 3 H and C; counted from free tBuOH's C bonded to 3 H and C; its sort is unchecked against measurements", "r²SCAN": 0.14, "HSE06": 0.14, "PBEsol": 0.11}, {"member": "amorphous SiO₂ with 4.1 OH per nm²", "note": "1s of C in tBuOH (which has no bond to the surface), bonded to 3 H and C; counted from free tBuOH's C bonded to 3 H and C; its sort is unchecked against measurements", "r²SCAN": -0.06, "HSE06": -0.08, "PBEsol": -0.12}], "agreement": {"margin": 0.1, "all methods": {"on_each_member's_sign": {"agree": 1, "disagree": 0, "too_close_to_tell": 1}, "on_each_pair's_order": {"agree": 1, "disagree": 0}}, "HSE06 against r²SCAN": {"on_each_member's_sign": {"agree": 1, "disagree": 0, "too_close_to_tell": 1}, "on_each_pair's_order": {"agree": 1, "disagree": 0}, "mean_difference": -0.01, "mean_absolute_difference_as_percent_of_the_mean_size": null, "mean_absolute_difference_in_changes_between_members_as_percent_of_their_mean_size": 10.0}, "PBEsol against r²SCAN": {"on_each_member's_sign": {"agree": 1, "disagree": 0, "too_close_to_tell": 1}, "on_each_pair's_order": {"agree": 1, "disagree": 0}, "mean_difference": -0.045, "mean_absolute_difference_as_percent_of_the_mean_size": null, "mean_absolute_difference_in_changes_between_members_as_percent_of_their_mean_size": 15.0}}}]}